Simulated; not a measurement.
{"formula": "LaPdPt2Si2", "space_group": "P-3m1", "property": "optical response and colour of a metal", "method": {"name": "r²SCAN", "program": "dft", "known_error": "In our tests on 21 metals, its reflectance near 633 nm missed the measured one by 4 percentage points in the median, but by 19 to 28 in copper, TiN and AuAl₂, and in an earlier test by 38 in VN."}, "notes": ["The spectrum is that of independent particles, without local fields or spin–orbit coupling. The free electrons' damping isn't calculated, but taken as 0.1 eV. The transitions between bands are smeared by 0.1 eV, and their lifetimes, which would smooth peaks and dips, are left out.", "A reflectance is a flat surface's at normal incidence, and the colour is that of its mirror reflection in daylight. They and ε are means over polarisations. The film is free-standing and has that mean ε, and the sunlight is AM1.5G. The sphere is far smaller than the wavelength, and a value for a range is a mean over photon energy.", "r²SCAN misplaces the f levels of La, so the transitions from or to them are unreliable.", "The lowest plasmon is taken as the first energy at which ε₁ rises through zero with an ε₂ under 2, or under 5 if that zero is sharp. The strongest peak of energy loss can lie far higher. Over 8 eV ε₁ often grazes zero, so the plasmon can be many eV wide, and another zero could have counted. Its energy hasn't been tested against measurement."], "structure": {"cell": {"a": 4.211, "c": 7.069}, "sites": [["La", "1a", 0, 0, 0], ["Pd", "1b", 0, 0, 0.5], ["Pt", "2d", "1/3", "2/3", 0.3007], ["Si", "2d", "1/3", "2/3", 0.6718]], "relaxed_in": "r²SCAN", "starting_structure": "a calculated one from the Alexandria database"}, "values": {"unscreened_plasma_energy_of_free_electrons_eV": 4.88, "least_unscreened_plasma_energy_over_polarisations_eV": 1.52, "polarisation_of_plasmon_and_onset": "across c", "lowest_plasmon_eV": 15.46, "interband_onset_eV": null, "reflectance_percent": {"450 nm": 40, "550 nm": 47, "633 nm": 59, "650 nm": 61}, "permittivity_at_633_nm": {"ε1": -3.0, "ε2": 12}, "interband_ε2": {"0.5 eV": 32, "0.75 eV": 43, "1 eV": 27, "1.25 eV": 18, "1.5 eV": 16, "2 eV": 11, "3 eV": 9.0, "5 eV": 9.7}, "plasmonic_quality_−ε1/ε2_at_633_nm": 0.25, "colour_CIELAB": {"L*": 75, "a*": 7, "b*": 10, "C*": 12}, "sunlight_absorbed_by_an_opaque_piece_percent": 41, "daylight_through_a_10_nm_film_percent": 39, "width_of_hyperbolic_range_eV": 0.57, "absorption_of_a_small_sphere_in_water_um2_per_um3": {"400 to 700 nm": 23, "700 to 1350 nm": 3.8}, "mean_interband_ε2_from_800_to_2500_nm": 27}, "ground_state": {"method": "r²SCAN", "program": "dft", "energy_above_hull_meV_per_atom": 64, "magnetic_order": "none"}, "notes_on_the_results": {"notes": ["The free electrons' plasma energy is 4.88 eV (5.9 across c and 1.5 along c). The plasmon is given for light polarised across c, where the crystal conducts best. That polarisation's ε₁ first rises through zero at 2.51 eV, but with an ε₂ of 6.9 that is too damped to count as a plasmon. The lowest zero that is sharp, or has little loss, is the plasmon at 15.46 eV.", "Up to 8 eV, the mean ε₂ of the transitions between bands has local peaks of 44 at 0.8 eV and 11 at 3.6 eV. For light polarised across c, the ε₂ of the transitions between bands is already over 1 at 0.3 eV, the lowest energy that is looked at, so no onset is given. A clear window, in which it stays under 1 just above the plasmon, is looked for only where the plasmon lies under 5 eV.", "At 633 nm, by axis, ε is −7.5 + 7.9i across c and 5.9 + 20i along c. Depending on the polarisation, it reflects 64% across c and 50% along c, a contrast of 14 points.", "Between 0.5 and 5 eV, a small sphere of it in water absorbs with its most prominent peak at 3.14 eV, where its cross-section for each volume is 29 μm² per μm³ and ε is 1.4 + 7.6i for the polarisation that absorbs most. By 5 eV that cross-section has risen further, to 46. The sphere's plasmon needs ε₁ near −3.5 and a small ε₂.", "From 0.94 eV to 1.51 eV the crystal is hyperbolic: ε₁ is negative for one polarisation and positive for another, and in both larger in size than ε₂. The loss matters least at 1.16 eV, where ε is −33 + 25i across c and 23 + 13i along c. Its lower end is set by the negative ε₁, and just beyond it ε is −49 + 50i across c. Its upper end is set by the positive ε₁, and just beyond it ε is 22 + 22i along c. The next widest such range is from 0.38 to 0.62 eV.", "The remaining notes are on the crystal's structure and ground state.", "Spin–orbit coupling takes the ground state's density of states at the Fermi level from 0.38 to 0.29 per eV per atom."]}, "run_times": {"this_property": ["r²SCAN single point with independent-particle optics (6 atoms, 600 k-points, 98 bands, k·p interpolation between the k-points): 1.7 min on 4 vCPUs (Intel Xeon)."]}}